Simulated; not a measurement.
{"formula": "LaYRu2Sn2", "space_group": "Cm", "property": "Mössbauer parameters", "of": {"nucleus": "99Ru"}, "method": {"name": "r²SCAN", "program": "dft", "known_error": "In our tests its isomer shifts missed 11 measured ones by 0.06 mm/s on average, of a range of 1.9."}, "notes": ["The parameters are for atoms at rest. Velocities are for the γ ray of 89.4 keV. The coupling is eQVzz, for the excited level's tabulated quadrupole moment Q of +231 mb (Stone, IAEA, INDC(NDS)-0833, 2021). A site's number counts its element's sites in the structure's order.", "The isomer shift is against Ru metal, from the density at the nucleus by a straight line that is fitted to the measured shifts of 11 sites. Four of those are complex ions, which we calculated in salts of our own choice. We haven't compared this nucleus's calculated couplings with measured ones.", "Spin–orbit coupling is left out, which can move the gradients at and beside Sn. In our tests it moved some heavy elements' by next to nothing, and Bi's in Bi₂Se₃ by over half."], "values": {"sites": {"Ru1": {"isomer_shift_mm_per_s": -0.33, "quadrupole_coupling_mm_per_s": 1.1, "Vzz_1e21_V_per_m2": 14.2, "asymmetry": 0.59, "Vzz_axis": "towards a neighbouring Y"}, "Ru2": {"isomer_shift_mm_per_s": -0.42, "quadrupole_coupling_mm_per_s": 1.26, "Vzz_1e21_V_per_m2": 16.3, "asymmetry": 0.7, "Vzz_axis": "along c"}}, "mean_isomer_shift_mm_per_s": -0.37}, "structure": {"cell": {"a": 11.611, "b": 4.767, "c": 5.19, "beta": 102.99}, "sites": [["La", "2a", 0, 0, 0], ["Y", "2a", 0.258, 0, 0.6468], ["Ru", "2a", 0.3271, 0, 0.1918], ["Ru", "2a", 0.9429, 0, 0.4933], ["Sn", "2a", 0.5453, 0, 0.5083], ["Sn", "2a", 0.7262, 0, 0.1433]], "relaxed_in": "r²SCAN", "starting_structure": "a guess, made by putting other elements into another crystal's structure, and relaxing or resizing it with learned potentials"}, "ground_state": {"method": "r²SCAN", "program": "dft", "energy_above_hull_meV_per_atom": 72, "magnetic_order": "none"}, "notes_on_the_results": {"notes": ["By Löwdin's projections, Ru1's d orbitals hold 7.62 electrons, and dxy + dx²−y² − (dxz + dyz)/2 − dz² is −0.26, with z along the axis of Vzz; Ru2's d orbitals hold 7.56 electrons, and dxy + dx²−y² − (dxz + dyz)/2 − dz² is −0.07, with z along the axis of Vzz. These counts move charge from anions to cations, so they compare only between sites with like neighbours, and to about 0.03 electron. A positive imbalance makes Vzz more positive, but uneven p orbitals, which aren't counted, often outweigh it."]}, "run_times": {"this_property": ["r²SCAN single point with electric field gradients, 2 runs (6 atoms): 18 s (1,350 k-points) and 55 s (3,120 k-points) on 16 vCPUs (AMD EPYC).", "r²SCAN single point (6 atoms, 750 k-points): 24 s on 16 vCPUs (AMD EPYC).", "Together these used 26 vCPU-minutes."]}}